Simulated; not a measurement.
{"formula": "K3PaU3S8", "space_group": "R-3m", "property": "band gap", "method": {"name": "HSE06, without phonons or spin–orbit coupling", "program": "dft", "known_error": "We have no test on such magnets, and in our tests on four magnetic dioxides of actinides HSE06 missed the measured gap by 0.3 eV on average."}, "notes": ["HSE06 with spin–orbit coupling isn't set up here for magnets.", "Spin–orbit coupling, which is left out, splits a partly filled f shell, and may change this gap markedly.", "The remaining notes are on the crystal's structure and ground state.", "Few compounds of Pa have been made, so a missing competing phase is likelier than usual.", "A partly filled 5f shell has several states in r²SCAN, and a calculation can end in one that is up to 0.1 eV per atom above the lowest, with another gap and another ranking of the magnetic orders.", "The ground state's moments on protactinium and uranium are the spins alone, without the orbital moments that spin–orbit coupling brings. The real moments on protactinium and uranium, and their order, may be quite different, or they may vanish.", "r²SCAN puts the filled 5f levels of protactinium and uranium too high and the empty ones too low, which can close a gap, and then makes its magnetic order unreliable.", "r²SCAN+rVV10 can give a metal moments that are too large, or that the real one lacks, and can choose the wrong order."], "caution": "Some of these results are doubtful; see the notes after them.", "structure": {"cell": {"a": 8.157, "c": 22.19}, "sites": [["K", "9d", 0.5, 0, 0.5], ["Pa", "3a", 0, 0, 0], ["U", "9e", 0.5, 0, 0], ["S", "6c", 0, 0, 0.2633], ["S", "18h", 0.1632, 0.8368, 0.0678]], "relaxed_in": "r²SCAN+rVV10", "starting_structure": "a calculated one from the Alexandria database"}, "values": {"band_gap_eV": 0.32, "gap_type": "direct", "valence_top_at": "Γ", "conduction_bottom_at": "Γ", "least_direct_gap_eV": 0.32, "band_gap_with_spin_orbit_eV": null}, "ground_state": {"method": "r²SCAN+rVV10", "program": "dft", "energy_above_hull_meV_per_atom": 41, "band_gap_eV": 0.0, "band_gap_with_spin_orbit_eV": 0.0, "magnetic_order": "ferromagnetic", "kind_of_order_is_decided_in_this_method": false}, "notes_on_the_results": {"notes": ["Both edges belong to the majority spin.", "HSE06's state is the lower of two that were found with the d or f orbitals filled differently, by 39 meV per atom.", "The remaining notes are on the crystal's structure and ground state.", "The magnetic order is undecided, since the lowest states are too close to rank with confidence.", "The ground state's bands, in r²SCAN+rVV10, touch or overlap only slightly, and that functional can close a real gap.", "Spin–orbit coupling takes the ground state's density of states at the Fermi level from 0.12 to 0.79 per eV per atom. So large a change may come from a sharp peak, and is then unreliable."]}, "run_times": {"this_property": ["HSE06 single point with band energies (15 atoms, 50 k-points, bands at 4 k-points, spin-polarised): 42 min on 16 vCPUs (Intel Xeon).", "HSE06 single point with band energies, 3 runs (15 atoms, 50 k-points, spin-polarised): from 21 min (bands at 4 k-points) to 26 min (bands at 9 k-points) on 32 vCPUs (Intel Xeon), summing to 73 min.", "PBEsol+U single point, 6 runs (15 atoms, 9 k-points, spin-polarised): 21 s to 7.2 min each on 4 vCPUs (Intel Xeon), summing to 27 min.", "PBEsol+U search for the lowest filling of the orbitals (15 atoms, 9 k-points, spin-polarised, light settings): 95 s on 4 vCPUs (Intel Xeon).", "Together these used 52 vCPU-hours."]}}